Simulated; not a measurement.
{"subject": "Diffusion of one Fe adatom on Si(100)-(2×1), with one Cl on each dimer atom", "series": ["Adatoms on Si(100)-(2×1), with one Cl on each dimer atom, in which the adatom changes"], "substrate": "The cell has Cl₈H₁₆Si₅₆ and one adatom, in 10.87 × 10.87 Å at 90°, and is 26.4 Å high. The slab was cut from the bulk crystal, with 7 atomic layers and an H-capped back. The lowest 2 layers and their H are held. Its lattice constants are r²SCAN+rVV10's. The clean slab was relaxed in each semilocal method, also from one random shake, which found nothing lower by over 0.02 eV.", "method": {"r²SCAN+rVV10": "Plane-wave PAW in the DFT code, with a cutoff of 510 eV (the middle of a smooth one), 2 × 2 k-points shifted off Γ, Gaussian smearing of 0.01 eV extrapolated to zero, and a dipole correction. Spin is collinear, with a free moment. Each site and saddle is converged to 0.03 eV/Å on DFT's own forces, and each saddle's DFT curvature along its path is negative or nearly zero, unless a doubt says otherwise. Forces had an SCF tolerance of 1e-6 eV an atom, which is looser than the default. Each energy had the default, and the program's search for lower electronic states.", "rev-vdW-DF2": "Converged in the same way in the same cell, with a cutoff of 510 eV. r²SCAN+rVV10's points didn't give its barriers, so it had a search of its own, from those paths.", "PBEsol": "Converged in the same way in the same cell, with a cutoff of 510 eV. r²SCAN+rVV10's points didn't give its barriers, so it had a search of its own, from those paths.", "HSE06+D3(BJ)": "Single points on r²SCAN+rVV10's structures, at 510 eV, with the search for lower electronic states. D3 has its published weights, under which its coefficients can jump along a path, so the barriers are HSE06's without it. Only each route's highest saddle was repeated.", "search": "The learned potential PET-OMat-S v1.0.0, corrected to this case's 141 r²SCAN+rVV10 points, proposed the structures. From 14 unlike places it found 9 sites and traced 14 paths between sites. Exchange with the surface's atoms isn't covered. Every energy here is DFT's, but which sites a saddle joins, and the stability of each point in other directions, rest on that corrected potential. Two uncorrected potentials also relaxed starts on and between the surface's caps. DFT tried 2 proposals of theirs, which gave no site under the lowest until then. One more round let routes stop at minima beneath the surface that lie above the lowest site, and gave no clearly lower route on the corrected potential.", "left_out": "The energies have no zero-point or thermal part, and no spin–orbit coupling. The cell is neutral, and the surface has no defects but those named."}, "known_errors": ["Against 87 measured barriers on flat faces, mostly of metals, r²SCAN+rVV10's median error is 26% (0.08 eV), more often too high than too low, which misses our mark of 20%. Between cases that share an adatom or a substrate and differ by over 0.1 eV, it has the right order in 169 of 186 pairs, with a mean error of 47% of the mean difference. The measurements have errors too, and those of different laboratories sometimes differ severalfold. Only 9 of them aren't on metals (Ge(001), Si(001), TiO2(110), graphene), and there the median error is 31% (0.09 eV), or 26% in PBEsol.", "Against 26 measured adsorption energies of metal atoms, nearly all on metals, r²SCAN+rVV10's median error is 26% (0.53 eV; always guessing the measured median gives 15%), and it binds too strongly in 21. That misses our mark of 10%.", "A harder search from other starts, begun on another potential, was made for 19 random cases of this sort (4 slower ones, on the less symmetric faces above all, had not ended, and may do worse). It changed 1 of 18 barriers by over 0.03 eV (+0.12 eV), and 3 more had a value in only one of the searches. Rearranged structures are only met by chance, and it met one over 0.1 eV below the usual search's lowest in 4 of those cases. In one its lowest site was 0.1 eV (3%) lower.", "Thicker or wider slabs of this sort weren't tried with an adatom."], "meanings": "An adsorption energy is from the clean slab and the free atom, and is negative where the atom binds. A barrier for hopping is the highest saddle on the lowest route that was found from the adatom's lowest site to a copy of it, less that site's energy. A structure counts as rearranged, and not as a site, if an atom of the slab has left its place, or if the adatom lies over 2 Å below where it would touch the slab from above (by covalent radii). The capping Cl isn't counted in that height, so a site may lie between the caps or under them. At a site no such Cl has come off the slab.", "doubts": ["Some of these results are doubtful; see the notes after them."], "energies_eV": {"barrier for hopping, in the easiest direction": {"r²SCAN+rVV10": 0.899, "rev-vdW-DF2": 1.014, "PBEsol": 1.205, "HSE06": 0.17}, "barrier for hopping, in any other direction": {"r²SCAN+rVV10": 0.91, "rev-vdW-DF2": 1.358, "PBEsol": 1.301, "HSE06": 0.17}, "adsorption energy": {"r²SCAN+rVV10": -2.933, "rev-vdW-DF2": -3.226, "PBEsol": -4.213, "HSE06+D3(BJ)": -1.542}, "adsorption energy in the rearranged structure": {"r²SCAN+rVV10": -3.225}}, "agreement_between_methods": ["The barrier for hopping spans 1.035 eV among these 4 methods, or 126% of their mean size.", "The adsorption energy spans 2.671 eV among these 4 methods, or 90% of their mean size.", "They agree on the sign of each energy that more than one of them gives."], "routes_in_r²SCAN+rVV10": {"barrier for hopping, in the easiest direction": "The route runs along the dimer rows. On the corrected potential the route has 8 moves, of 1.0, 0.8, 0.4, 1.7, 1.7, 0.3, 0.8 and 1.0 Å, and advances by (2.7, 2.7) Å.", "barrier for hopping, in any other direction": "The route runs across the dimer rows. On the corrected potential the route has 11 moves, of 1.0, 0.8, 1.6, 0.3, 1.1, 2.0, 1.1, 0.3, 1.6, 0.8 and 1.0 Å, and advances by (5.5, -5.4) Å."}, "sites_and_saddles_in_r²SCAN+rVV10": {"lowest site": {"nearest_neighbours_A": "2 Si at 2.17, 4 Si at 2.35, 1 Si at 2.43", "height_over_the_clean_slab's_outermost_atom_A": -2.22, "most_displaced_atom_of_the_slab": "Cl, by 0.22 Å", "adatom's_Bader_charge_e": -0.27, "adatom's_Hirshfeld_moment_muB": 1.48, "cell's_moment_muB": 2.0, "highest_filled_and_lowest_empty_level_at_the_sampled_k_points_from_the_vacuum_eV": {"r²SCAN+rVV10": [-5.76, -4.94], "HSE06+D3(BJ)": [-6.03, -4.69]}, "atoms_around_the_adatom_A": "Fe 0.00 0.00 0.00; Si 1.36 -1.36 -0.99; Si -1.36 1.36 -0.99; Si 0.52 2.26 0.39; Si -0.53 -2.26 0.39; Si 2.26 0.52 0.39; Si -2.26 -0.52 0.38; Si 0.00 0.00 -2.43; Cl -0.07 2.90 2.25; Cl 0.06 -2.91 2.25; Cl 2.91 -0.08 2.25; Cl -2.91 0.08 2.25; Si 1.36 1.36 -3.73; Si -1.36 -1.36 -3.73"}, "saddle of the hop in the easiest direction": {"energy_over_the_lowest_site_eV": 0.899, "nearest_neighbours_A": "2 Si at 2.38, 2 Cl at 2.58, 2 Si at 2.66, 1 Si at 2.68", "height_over_the_clean_slab's_outermost_atom_A": -1.0, "most_displaced_atom_of_the_slab": "Si, by 0.12 Å", "adatom's_Bader_charge_e": 0.6, "adatom's_Hirshfeld_moment_muB": 2.75, "cell's_moment_muB": 3.0, "adatom's_rough_share_of_the_motion_along_the_path": 0.62, "atoms_around_the_adatom_A": "Fe 0.00 0.00 0.00; Si 0.75 2.01 -1.04; Si -2.01 -0.75 -1.05; Cl 0.26 2.36 1.01; Cl -2.36 -0.26 1.01; Si 2.46 0.24 -0.99; Si -0.24 -2.46 -0.99; Si -1.05 1.05 -2.24; Si 1.54 -1.54 -2.18; Cl 0.25 -2.96 0.98; Cl 2.96 -0.25 0.98; Si 0.26 -0.26 -3.66"}, "saddle of the hop in another direction": {"energy_over_the_lowest_site_eV": 0.91, "nearest_neighbours_A": "2 Cl at 2.49, 2 Cl at 2.52, 1 Si at 3.06", "height_over_the_clean_slab's_outermost_atom_A": -0.63, "most_displaced_atom_of_the_slab": "Cl, by 0.49 Å", "adatom's_Hirshfeld_moment_muB": 2.96, "cell's_moment_muB": 3.0, "adatom's_rough_share_of_the_motion_along_the_path": 0.57, "atoms_around_the_adatom_A": "Fe 0.00 0.00 0.00; Cl 0.12 2.42 0.59; Cl -2.42 -0.12 0.59; Cl 2.48 -0.04 0.40; Cl 0.04 -2.49 0.40; Si -1.21 1.21 -2.54; Si -0.34 3.05 -1.41; Si -3.05 0.34 -1.41; Si 1.60 -1.61 -2.67; Si 3.35 -0.67 -1.46; Si 0.66 -3.35 -1.46; Si 0.17 -0.18 -3.85"}, "other site 1": {"energy_over_the_lowest_site_eV": 0.557, "nearest_neighbours_A": "1 Cl at 2.18, 1 Cl at 2.19, 2 Si at 2.31", "height_over_the_clean_slab's_outermost_atom_A": -0.07, "most_displaced_atom_of_the_slab": "Cl, by 0.36 Å", "adatom's_Bader_charge_e": 0.61, "adatom's_Hirshfeld_moment_muB": 2.67, "cell's_moment_muB": 2.0, "highest_filled_and_lowest_empty_level_at_the_sampled_k_points_from_the_vacuum_eV": {"r²SCAN+rVV10": [-5.28, -4.56]}, "atoms_around_the_adatom_A": "Fe 0.00 0.00 0.00; Cl -1.53 1.52 0.34; Cl 1.53 -1.53 0.33; Si -0.85 0.84 -1.98; Si 0.85 -0.85 -1.98; Si 0.07 2.68 -3.08; Si 2.68 0.07 -3.08; Si -2.69 -0.08 -3.08; Si -0.07 -2.69 -3.08"}, "other site 2": {"energy_over_the_lowest_site_eV": 0.904, "nearest_neighbours_A": "4 Cl at 2.48", "height_over_the_clean_slab's_outermost_atom_A": -0.46, "most_displaced_atom_of_the_slab": "Cl, by 0.31 Å", "adatom's_Bader_charge_e": 0.83, "adatom's_Hirshfeld_moment_muB": 2.94, "cell's_moment_muB": 3.0, "atoms_around_the_adatom_A": "Fe 0.00 0.00 0.00; Cl 2.45 0.03 0.35; Cl -2.46 -0.02 0.34; Cl -0.03 -2.46 0.35; Cl 0.02 2.46 0.34; Si 1.40 -1.41 -2.77; Si -1.43 1.43 -2.78; Si 3.19 -0.50 -1.60; Si 0.50 -3.20 -1.60; Si -0.52 3.21 -1.60; Si -3.21 0.51 -1.60; Si -0.01 0.01 -4.02"}, "rearranged structure": {"energy_over_the_lowest_site_eV": -0.292, "place": "beneath the surface", "nearest_neighbours_A": "1 Si at 2.33, 1 Si at 2.39, 2 Si at 2.42, 1 Si at 2.67, 2 Si at 2.72, 2 Si at 2.73, 1 Si at 2.75", "height_over_the_clean_slab's_outermost_atom_A": -4.58, "most_displaced_atom_of_the_slab": "Cl, by 0.10 Å", "adatom's_Bader_charge_e": 0.2, "adatom's_Hirshfeld_moment_muB": 1.9, "cell's_moment_muB": 2.0, "highest_filled_and_lowest_empty_level_at_the_sampled_k_points_from_the_vacuum_eV": {"r²SCAN+rVV10": [-5.54, -4.76]}, "atoms_around_the_adatom_A": "Fe 0.00 0.00 0.00; Si 1.40 -1.39 -1.24; Si -1.37 1.37 -1.40; Si 1.30 1.43 1.45; Si -1.43 -1.30 1.45; Si 0.03 -0.03 -2.67; Si -2.72 0.00 -0.06; Si 0.00 2.72 -0.06; Si 0.00 -2.72 0.19; Si 2.72 0.00 0.19; Si -0.51 0.51 2.66; Si -2.21 2.21 2.66"}}, "in_the_other_searches": {"rev-vdW-DF2": {"lowest site": {"nearest_neighbours_A": "2 Si at 2.18, 4 Si at 2.34, 1 Si at 2.43", "size_of_the_adatom's_moment_muB": 1.22}, "saddle of the easiest hop": {"nearest_neighbours_A": "1 Si at 2.20, 1 Si at 2.27, 1 Cl at 2.42, 1 Cl at 2.43, 1 Si at 2.45", "size_of_the_adatom's_moment_muB": 1.93}}, "PBEsol": {"lowest site": {"nearest_neighbours_A": "2 Si at 2.17, 2 Si at 2.32, 2 Si at 2.33, 1 Si at 2.40", "size_of_the_adatom's_moment_muB": 1.16}, "saddle of the easiest hop": {"nearest_neighbours_A": "1 Si at 2.21, 1 Si at 2.24, 1 Cl at 2.36, 1 Cl at 2.37, 1 Si at 2.39", "size_of_the_adatom's_moment_muB": 1.89}}}, "clean_surface": {"band_edges_on_a_Γ_centred_2x2_mesh_from_the_vacuum_eV": {"r²SCAN+rVV10": [-6.15, -4.9], "HSE06+D3(BJ)": [-6.49, -4.8]}, "the_same_at_the_k_points_of_the_adatom's_runs,_which_can_miss_the_edges": {"r²SCAN+rVV10": [-6.22, -4.71], "HSE06+D3(BJ)": [-6.55, -4.6]}}, "free_atom": {"moment_muB": {"r²SCAN+rVV10": 4.0, "rev-vdW-DF2": 4.0, "PBEsol": 4.0, "HSE06+D3(BJ)": 4.0}}, "notes_on_the_results": {"doubts": ["The search in r²SCAN+rVV10 and PBEsol ended with a site or path that DFT hadn't converged and that might change a barrier.", "In PBEsol the routes are those of an earlier round of the search. The last round's corrected potential lost one of them, or put its site or top at a point that DFT hadn't converged, within 0.1 eV.", "On the corrected potential, an endless route that avoids the lowest site has its top above that site by only 0.73 eV in rev-vdW-DF2. So diffusion over long distances may need less than the barrier here, which includes leaving that site.", "The search met a structure in which the atom has gone beneath the surface, or displaced or reacted with its atoms, and which is 0.29 eV lower in r²SCAN+rVV10 and 0.15 eV lower in rev-vdW-DF2. So any barriers are those of a metastable adatom, and the barrier to that structure, which wasn't calculated, may be lower.", "In r²SCAN+rVV10 a path between sites that is lower than the hop leads down into a rearranged structure, on the corrected potential. It wasn't counted as a hop, so the atom may well sink or react before it hops, and no rates are given.", "At the lowest site the atom lies within the top layers, with six or more of their atoms around it, so it is no ordinary adatom.", "In r²SCAN+rVV10 the saddle of the hop in the easiest direction, saddle of the hop in another direction and other site 2 have partly filled or nearly touching levels, so the energy and moment there may depend on the cell and the k-mesh, and no polaron was sought.", "For the saddle of the hop in the easiest direction and saddle of the hop in another direction, the program warned in HSE06+D3(BJ) that D3's coefficients switch near this geometry, which affects the adsorption energy.", "In HSE06+D3(BJ) the saddle of the hop in the easiest direction and saddle of the hop in another direction have partly filled or nearly touching levels, so the energy and moment there may depend on the cell and the k-mesh, and no polaron was sought."]}, "run_times": ["r²SCAN+rVV10 relaxation of a clean slab (80 atoms): 61 s on 16 vCPUs (AMD EPYC).", "search for sites and paths on the learned potential PET-OMat-S v1.0.0 (81 atoms): 908 s on 8 vCPUs (AMD EPYC).", "r²SCAN+rVV10 single points that steer the search in the DFT code, 22 runs (81 atoms): 99 to 605 s each on 16 vCPUs (AMD EPYC, AMD EPYC 9755, Intel Xeon, Intel Xeon 6975P-C).", "search for sites and paths on the learned potential PET-OMat-S v1.0.0, corrected to the DFT points so far, 23 runs (81 atoms): 257 to 1,228 s each on 8 vCPUs (AMD EPYC, Intel Xeon).", "r²SCAN+rVV10 points that settle a minimum, and its search for lower states, in the DFT code, 4 runs (81 atoms): 259 to 613 s each on 16 vCPUs (AMD EPYC, Intel Xeon).", "r²SCAN+rVV10 points that settle a saddle, and its search for lower states, in the DFT code, 12 runs (81 atoms): 511 to 2,423 s each on 16 vCPUs (AMD EPYC, Intel Xeon).", "search for sites between the caps, on the learned potential PET-OMat-S v1.0.0 (81 atoms): 50 s on 16 vCPUs (AMD EPYC).", "search for sites between the caps, on the learned potential PET-MAD-S v1.6.0 (81 atoms): 69 s on 16 vCPUs (Intel Xeon).", "r²SCAN+rVV10 single point of a clean slab, with the search for lower states, in the DFT code (80 atoms): 48 s on 16 vCPUs (AMD EPYC).", "r²SCAN+rVV10 states of a free atom in the DFT code (1 atoms): 74 s on 8 vCPUs (AMD EPYC).", "r²SCAN+rVV10 single point of a clean slab, for its band edges, in the DFT code (80 atoms): 9 s on one H200.", "r²SCAN+rVV10 single points for the adatom's vibrations in the DFT code, 3 runs (81 atoms): 529 to 683 s each on 16 vCPUs (Intel Xeon).", "rev-vdW-DF2 relaxation of a clean slab, 2 runs (80 atoms): 29 to 65 s each on 16 vCPUs (AMD EPYC).", "rev-vdW-DF2 single point of a clean slab, with the search for lower states, in the DFT code (80 atoms): 61 s on 16 vCPUs (AMD EPYC).", "rev-vdW-DF2 states of a free atom in the DFT code (1 atoms): 270 s on 8 vCPUs (AMD EPYC).", "rev-vdW-DF2 points that settle a minimum, and its search for lower states, in the DFT code, 4 runs (81 atoms): 164 to 776 s each on 16 vCPUs (Intel Xeon).", "rev-vdW-DF2 points that settle a saddle, and its search for lower states, in the DFT code, 4 runs (81 atoms): 288 to 3,107 s each on 16 vCPUs (AMD EPYC, Intel Xeon).", "rev-vdW-DF2 single points that steer the search in the DFT code, 10 runs (81 atoms): 50 to 389 s each on 16 vCPUs (AMD EPYC, Intel Xeon).", "PBEsol relaxation of a clean slab, 2 runs (80 atoms): 17 to 48 s each on 16 vCPUs (AMD EPYC).", "PBEsol single point of a clean slab, with the search for lower states, in the DFT code (80 atoms): 51 s on 16 vCPUs (AMD EPYC).", "PBEsol states of a free atom in the DFT code (1 atoms): 42 s on 8 vCPUs (AMD EPYC).", "PBEsol points that settle a minimum, and its search for lower states, in the DFT code, 5 runs (81 atoms): 146 to 397 s each on 16 vCPUs (AMD EPYC, Intel Xeon, Intel Xeon 6975P-C).", "PBEsol points that settle a saddle, and its search for lower states, in the DFT code, 18 runs (81 atoms): 189 to 2,696 s each on 16 vCPUs (AMD EPYC, AMD EPYC 9755, Intel Xeon, Intel Xeon Platinum 8488C).", "PBEsol single points that steer the search in the DFT code, 23 runs (81 atoms): 40 to 210 s each on 16 vCPUs (AMD EPYC, AMD EPYC 9755, Intel Xeon, Intel Xeon 6975P-C, Intel Xeon Platinum 8488C).", "search for sites and paths on the learned potential PET-OMat-S v1.0.0, corrected to the DFT points so far, 3 runs (81 atoms): 338 to 579 s each on 16 vCPUs (AMD EPYC, Intel Xeon).", "HSE06+D3(BJ) single point of a clean slab, with the search for lower states, in the DFT code (80 atoms): 27 s on one H200.", "HSE06+D3(BJ) states of a free atom in the DFT code (1 atoms): 283 s on 8 vCPUs (Intel Xeon).", "HSE06+D3(BJ) single point of a clean slab, for its band edges, in the DFT code (80 atoms): 8 s on one H200.", "HSE06+D3(BJ) single points, with the search for lower states, in the DFT code (81 atoms): 162 s on one H100."]}